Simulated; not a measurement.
{"formula": "C28H18N6O10Zn2", "space_group": "P-1", "property": "refractive index and optical absorption", "method": {"name": "r²SCAN+rVV10 by independent particles, moved to HSE06's gap, without excitons, local fields, phonons or spin–orbit coupling", "program": "dft", "known_error": "In our tests on 54 crystals with direct gaps over 1.2 eV, it missed the refractive index measured below the gap by 3% on average, while Abbe numbers were about a quarter too high, and absorption near the edge was often only half the measured."}, "notes": ["Local fields, which are strong in a molecule or a molecular ion, would lower the index most along its bonds, and can halve the birefringence, though they hardly changed a carbonate's.", "The onsets share the error of HSE06's gap. In our tests on 150 semiconductors to which it gave 1 to 4 eV, HSE06 missed the measured gap by 0.3 eV on average, and was up to about 1 eV too narrow in ionic ones.", "Coordinates of k are in the reciprocal axes of the conventional cell.", "The remaining notes are on the crystal's structure and ground state.", "The gap in r²SCAN+rVV10 is typically 20 to 30% too narrow, by our tests."], "structure": {"cell": {"a": 7.357, "b": 9.666, "c": 10.228, "alpha": 93.74, "beta": 110.16, "gamma": 109.75}, "sites": [["Zn", "2i", 0.2459, 0.0434, 0.4441], ["C", "2i", 0.0186, 0.3659, 0.4578], ["C", "2i", 0.021, 0.2312, 0.7841], ["C", "2i", 0.041, 0.8412, 0.0344], ["C", "2i", 0.058, 0.2297, 0.4172], ["C", "2i", 0.162, 0.6397, 0.5213], ["C", "2i", 0.1766, 0.5051, 0.4784], ["C", "2i", 0.2172, 0.4205, 0.0108], ["C", "2i", 0.2394, 0.5446, 0.9484], ["C", "2i", 0.3269, 0.4314, 0.1549], ["C", "2i", 0.338, 0.7867, 0.5428], ["C", "2i", 0.3787, 0.6856, 0.0327], ["C", "2i", 0.4602, 0.5733, 0.2367], ["C", "2i", 0.4726, 0.0524, 0.9526], ["C", "2i", 0.4885, 0.7008, 0.1779], ["O", "2i", 0.046, 0.1952, 0.2955], ["O", "2i", 0.1236, 0.1648, 0.5196], ["O", "2i", 0.3173, 0.9077, 0.5745], ["O", "2i", 0.3937, 0.8008, 0.9642], ["O", "2i", 0.5021, 0.2202, 0.4723], ["N", "2i", 0.0747, 0.2775, 0.9245], ["N", "2i", 0.1197, 0.9068, 0.2571], ["N", "2i", 0.16, 0.9538, 0.1426], ["H", "2i", 0.0328, 0.8371, 0.9266], ["H", "2i", 0.0903, 0.2947, 0.7188], ["H", "2i", 0.1492, 0.5364, 0.837], ["H", "2i", 0.3152, 0.5103, 0.4604], ["H", "2i", 0.308, 0.3324, 0.2011], ["H", "2i", 0.3078, 0.037, 0.9224], ["H", "2i", 0.4036, 0.1909, 0.7548], ["H", "2i", 0.4525, 0.4125, 0.6507], ["H", "2i", 0.4991, 0.9677, 0.1435]], "relaxed_in": "r²SCAN+rVV10", "starting_structure": "a measured one from the Crystallography Open Database"}, "values": {"refractive_index_at_long_wavelengths": 1.8, "electronic_permittivity": 3.24, "refractive_index_at_589_nm": 1.85, "refractive_index_at_589_nm_by_polarisation": {"at 11° from a": 1.72, "at 12° from c": 1.82, "nearly perpendicular to the ac plane": 2.0}, "birefringence_at_long_wavelengths": 0.257, "birefringence_at_589_nm": 0.288, "abbe_number": 20, "onset_of_direct_absorption_at_1_per_μm_eV": 3.7, "onset_above_band_gap_eV": 0.46, "onset_of_direct_absorption_at_10_per_μm_eV": 3.77, "direct_absorption_at_589_nm_per_μm": 0, "efficiency_of_an_ideal_solar_cell_0.5_μm_thick_by_direct_absorption_percent": 0.8}, "ground_state": {"method": "r²SCAN+rVV10", "program": "dft", "energy_above_hull_meV_per_atom": 250, "magnetic_order": "none"}, "notes_on_the_results": {"notes": ["Every transition is moved up by 0.74 eV, which makes the least direct gap 3.24 eV, as in HSE06. That is also its band gap.", "The transition across r²SCAN+rVV10's least direct gap, at the zone-boundary point k = (0, 0.5, 0), is weak: its Kane energy 2|p|²/m is 0.02 eV, as a mean over polarisations. The first transition at that point whose mean Kane energy is 1 eV or more lies 2.08 eV higher.", "Direct absorption that is under 1 per μm, but can still matter in a thick piece, begins at the least direct gap of 3.24 eV.", "Some polarisation reaches 1 per μm at 3.57 eV, and each has done so by 4.09 eV. But they don't all reach it at once until 4.50 eV.", "Up to 10 eV, the mean ε₂, smoothed by 0.1 eV, has peaks of 0.78 at 3.8 eV, 4.5 at 5.4 eV, 3.3 at 6.3 eV and 2.2 at 7.3 eV."]}, "run_times": {"this_property": ["HSE06 single point with band energies (64 atoms, 18 k-points, bands at 6 k-points): 47 s on 32 vCPUs (AMD EPYC).", "r²SCAN+rVV10 single point with independent-particle optics (64 atoms, 36 k-points, 275 bands, k·p interpolation between the k-points): 71 s on 16 vCPUs (AMD EPYC).", "r²SCAN+rVV10 single point with independent-particle optics (64 atoms, 36 k-points, 1 k-point for the optics, 83 empty bands): 43 s on 16 vCPUs (AMD EPYC).", "Together these used 55 vCPU-minutes."]}}